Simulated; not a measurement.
{"formula": "C5H5F3N2O3", "space_group": "P2_1/c", "property": "effective masses", "method": {"name": "r²SCAN+rVV10 without spin–orbit coupling or phonons, as the bare bands' conductivity masses, averaged over each edge's carriers at 300 K", "program": "The DFT code and BoltzTraP2 26.3.1"}, "notes": ["A carrier's mass is the harmonic mean over directions.", "The distance to the next band is the least at one k-point, among the states within 0.1 eV of the edge.", "Coordinates of k are in the reciprocal axes of the conventional cell.", "The remaining notes are on the crystal's structure and ground state.", "In a crystal of molecules, the gap in r²SCAN+rVV10 was typically 35 to 45% narrower than by G₀W₀ in our tests."], "structure": {"cell": {"a": 4.891, "b": 7.003, "c": 20.056, "beta": 93.71}, "sites": [["C", "4e", 0.0169, 0.2439, 0.0547], ["C", "4e", 0.0566, 0.1046, 0.3133], ["C", "4e", 0.1267, 0.5691, 0.8552], ["C", "4e", 0.3221, 0.6943, 0.84], ["C", "4e", 0.3592, 0.6348, 0.3794], ["H", "4e", 0.1837, -0.0061, 0.5813], ["H", "4e", 0.1877, 0.4936, 0.4585], ["H", "4e", 0.4208, 0.7087, 0.5884], ["H", "4e", 0.4481, 0.6711, 0.7986], ["H", "4e", 0.4437, 0.1736, 0.4658], ["O", "4e", 0.1693, 0.2171, 0.0088], ["O", "4e", 0.4125, 0.6676, 0.0654], ["O", "4e", 0.4665, 0.0122, 0.1294], ["N", "4e", 0.0362, 0.0953, 0.593], ["N", "4e", 0.1792, 0.6158, 0.4298], ["F", "4e", 0.0337, 0.2618, 0.3505], ["F", "4e", 0.1888, 0.5768, 0.2202], ["F", "4e", 0.2401, 0.1377, 0.2685]], "relaxed_in": "r²SCAN+rVV10", "starting_structure": "a measured one from the Crystallography Open Database"}, "values": {"electron_mass_mₑ": 4.9, "electron_masses_by_direction_mₑ": {"at 2° from a": 2.3, "along b": 11, "at 2° from the normal to the ab plane": 12}, "electron_density_of_states_mass_mₑ": 6.0, "effective_density_of_conduction_states_at_300_K_per_cm3": 3.7e+20, "conduction_bottom_at": "near k = (0.5, 0.4, 0)", "distance_to_the_next_conduction_band_eV": 0.0, "hole_mass_mₑ": 7.2, "hole_masses_by_direction_mₑ": {"along a": 2.8, "normal to the ab plane": 31, "along b": 42}, "hole_density_of_states_mass_mₑ": 6.9, "effective_density_of_valence_states_at_300_K_per_cm3": 4.5e+20, "valence_top_at": "zone-boundary point k = (0.5, 0, 0)", "distance_to_the_next_valence_band_eV": 0.0}, "ground_state": {"method": "r²SCAN+rVV10", "program": "dft", "energy_above_hull_meV_per_atom": 155, "magnetic_order": "none"}, "notes_on_the_results": {"notes": ["The remaining notes are on the crystal's structure and ground state.", "Its volume ends 7% smaller than in the measured structure from which it began. The calculation leaves out thermal and zero-point expansion."], "on_the_method": {"known_error": "We have no test on crystals of molecules or on bands as narrow as its electrons' and holes', whose masses depend strongly on the functional, and whose real carriers often hop as small polarons."}}, "run_times": {"this_property": ["r²SCAN+rVV10 single point with band energies, 5 runs (72 atoms, 18 k-points): from 29 s (bands at 42 k-points) to 2.4 min (bands at 320 k-points) on 16 vCPUs, summing to 8.0 min.", "BoltzTraP2, band interpolation and Boltzmann transport (72 atoms, 8 bands, 132 irreducible k-points): 4 s on 4 vCPUs (AMD EPYC).", "Together these used 2.1 vCPU-hours."]}}